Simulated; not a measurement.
{"formula": "La3Sc2Ge3", "space_group": "P6_3/mcm", "property": "relaxed structure and formation energy", "method": {"name": "r²SCAN", "program": "dft", "known_error": "On alloys and other crystals with few anions or none in our tests, it missed measured formation enthalpies by 0.05 eV per atom and volumes by 1.5% on average. Its competing phases and elements may have used any of our builds. Put on one zero, their energies agreed within 0.13 meV per atom in nine of ten, but about one magnetic run in fifty ended in another state."}, "notes": ["A learned potential took the relaxation's first steps, and DFT finished it. No distortion of lower symmetry was looked for, except any that an order of spins or orbitals brings, so the crystal may be unstable against one.", "The hull is built from a list of measured and predicted phases of these elements, in the same method. Most of those were relaxed by a learned potential and then loosely by DFT, which in a few left the potential's cell as it was.", "In our tests the cohesive energies of 22 transition metals missed by 0.4 eV per atom on average, and a compound carries its elements' errors in proportion.", "The states at the Fermi level are averaged over about 0.1 eV.", "The formation energy is relative to double hcp La, hcp Sc (ferromagnetic in r²SCAN, unlike the real metal; the moments lower that metal by about 40 meV per Sc atom) and diamond Ge.", "Our list of phases has no other structure of this formula, so none was compared.", "r²SCAN can give a metal moments that are too large, or that the real one lacks, and can choose the wrong order."], "caution": "Some of these results are doubtful; see the notes after them.", "values": {"formation_energy_eV_per_atom": -0.783, "energy_above_hull_meV_per_atom": 114, "cohesive_energy_eV_per_atom": 4.72, "band_gap_eV": 0.0, "states_at_fermi_level_per_eV_per_atom": 0.6, "unenhanced_sommerfeld_coefficient_mJ_per_K2_per_mol_of_atoms": 1.43, "density_g_per_cm3": 5.71, "volume_Å3_per_atom": 26.32, "magnetic_order": "ferromagnetic", "kind_of_order_is_decided_in_this_method": false, "net_moment_μB_per_formula_unit": 2.72, "dimensions_of_bonding": 3, "is_polar": false, "nearest_neighbours_Å": {"La–Ge": 3.03, "Sc–Ge": 3.13}, "neighbours": {"La": "5 Ge (3 at 3.03 and 2 at 3.36 Å), 4 Sc at 3.64 Å and 6 La (4 at 3.91 and 2 at 3.99 Å)", "Sc": "6 Ge at 3.13 Å, 2 Sc at 3.16 Å and 6 La at 3.64 Å", "Ge": "5 La (3 at 3.03 and 2 at 3.36 Å) and 4 Sc at 3.13 Å"}, "shortest_distances_of_other_pairs_Å": {"Ge–Ge": 3.69}, "lowest_mixture_of_other_formulas": [{"formula": "LaScGe", "space_group": "I4/mmm", "share_of_atoms": 0.482, "formation_energy_eV_per_atom": -0.832, "structure_is_from": "the Materials Project"}, {"formula": "La4Ge3", "space_group": "I-43d", "share_of_atoms": 0.375, "formation_energy_eV_per_atom": -0.974, "structure_is_by_analogy": true}, {"formula": "Sc5Ge3", "space_group": "P6_3/mcm", "share_of_atoms": 0.143, "formation_energy_eV_per_atom": -0.919, "structure_is_from": "the Materials Project"}], "energy_above_that_mixture_meV_per_atom": 114}, "structure": {"cell": {"a": 8.766, "c": 6.329}, "sites": [["La", "6g", 0.2628, 0, 0.25], ["Sc", "4d", "1/3", "2/3", 0], ["Ge", "6g", 0.6081, 0, 0.25]], "relaxed_in": "r²SCAN", "before_relaxation": {"source": "a calculated one from the Alexandria database", "space_group": "P6_3/mcm", "cell": {"a": 8.755, "c": 6.282}, "sites": [["La", "6g", 0.2575, 0, 0.25], ["Sc", "4d", "1/3", "2/3", 0], ["Ge", "6g", 0.6049, 0, 0.25]]}}, "notes_on_the_results": {"notes": ["The magnetic order is undecided, since the lowest states are too close to rank with confidence."]}, "run_times": {"relaxation_and_ground_state": ["The learned potential PET-MAD, first guess at the structure, which DFT may not use (16 atoms): 9 s on 4 vCPUs (AMD EPYC).", "r²SCAN single point, 4 runs (16 atoms): from 18 s (96 k-points, light settings) to 77 s (36 k-points, spin-polarised) on 4 vCPUs (Intel Xeon), summing to 3.5 min.", "r²SCAN single point, 7 runs (spin-polarised): from 10 s (16 atoms, 96 k-points, light settings) to 91 s (32 atoms, 48 k-points, light settings) on 16 vCPUs (Intel Xeon), summing to 4.5 min.", "r²SCAN relaxation, 6 runs (16 atoms, spin-polarised): from 44 s (150 k-points, 6 steps) to 2.5 min (96 k-points, 6 steps) on 16 vCPUs, summing to 8.9 min.", "r²SCAN single point (16 atoms, 96 k-points, spin-polarised, light settings): 3.2 min on 16 vCPUs (Intel Xeon).", "r²SCAN relaxation, with its SCF unconverged (16 atoms, 96 k-points, spin-polarised, 1 step): 3.2 min on 16 vCPUs (AMD EPYC).", "r²SCAN relaxation (16 atoms, 96 k-points, spin-polarised, 9 steps): 27 min on 16 vCPUs (Intel Xeon).", "r²SCAN single point with band energies (16 atoms, 288 k-points, bands at 78 k-points, spin-polarised): 58 s on 16 vCPUs (Intel Xeon).", "Together these used 13 vCPU-hours."]}}